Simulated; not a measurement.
{"formula": "Mn2CoAl", "space_group": "F-43m", "property": "optical response and colour of a metal", "method": {"name": "r²SCAN", "program": "dft", "known_error": "In our tests on 21 metals, its reflectance near 633 nm missed the measured one by 4 percentage points in the median, but by 19 to 28 in copper, TiN and AuAl₂, and in an earlier test by 38 in VN."}, "notes": ["The spectrum is that of independent particles, without local fields or spin–orbit coupling. The free electrons' damping isn't calculated, but taken as 0.1 eV. The transitions between bands are smeared by 0.1 eV, and their lifetimes, which would smooth peaks and dips, are left out.", "A reflectance is a flat surface's at normal incidence, and the colour is that of its mirror reflection in daylight. They and ε are means over polarisations. The film is free-standing and has that mean ε, and the sunlight is AM1.5G. The sphere is far smaller than the wavelength, and a value for a range is a mean over photon energy. The dip is the lowest clear local minimum from 390 to 750 nm, and its place is only rough.", "These are the figures of the magnetic order that is given, and can change much with that order. The plasma energy and colour can be far off if the moments are false.", "The remaining notes are on the crystal's structure and ground state.", "A real form can lie above another if it is made at high pressure or temperature. DFT can also misrank two forms, as r²SCAN puts rutile above anatase, and hcp Co above bcc.", "r²SCAN puts the magnetic metals Cr, Fe and Co too low in energy beside many of their compounds, so one that has been made can seem unstable, most of all where that element is among its competing phases.", "r²SCAN can give a metal moments that are too large, or that the real one lacks, and can choose the wrong order.", "r²SCAN's large moments on Mn made several metals' volumes over 5% too large in our tests."], "caution": "Some of these results are doubtful; see the notes after them.", "structure": {"cell": {"a": 5.837}, "sites": [["Mn", "4a", 0, 0, 0], ["Mn", "4c", 0.25, 0.25, 0.25], ["Co", "4b", 0.5, 0.5, 0.5], ["Al", "4d", 0.75, 0.75, 0.75]], "relaxed_in": "r²SCAN", "starting_structure": "a calculated one from the Materials Project"}, "values": {"unscreened_plasma_energy_of_free_electrons_eV": null, "lowest_plasmon_eV": null, "interband_onset_eV": null, "reflectance_percent": {"450 nm": 48, "550 nm": 53, "633 nm": 54, "650 nm": 55}, "permittivity_at_633_nm": {"ε1": 10, "ε2": 27}, "dip_in_reflectance": {"wavelength_nm": 440, "reflectance_percent": 47}, "interband_ε2": {"0.5 eV": 0.21, "0.75 eV": 10, "1 eV": 22, "1.25 eV": 29, "1.5 eV": 25, "2 eV": 26, "3 eV": 23, "5 eV": 7.2}, "colour_CIELAB": {"L*": 78, "a*": -2, "b*": 4, "C*": 5}, "sunlight_absorbed_by_an_opaque_piece_percent": 47, "daylight_through_a_10_nm_film_percent": 18, "absorption_of_a_small_sphere_in_water_um2_per_um3": {"400 to 700 nm": 9.5, "700 to 1350 nm": 2.7}, "mean_interband_ε2_from_800_to_2500_nm": 19}, "ground_state": {"method": "r²SCAN", "program": "dft", "energy_above_hull_meV_per_atom": 29, "magnetic_order": "ferrimagnetic"}, "notes_on_the_results": {"notes": ["In this method it is a semimetal, whose few free carriers depend on how the Fermi level is smeared. Their plasma energy comes out about 1.1 eV, which is too rough to count as a value, and the plasmon gets none either.", "Up to 8 eV, the mean ε₂ of the transitions between bands has local peaks of 30 at 1.3 eV, 27 at 3.1 eV and 8.6 at 5.9 eV. It is already over 1 at 0.3 eV, the lowest energy that is looked at, so no onset is given. But it falls under 1 higher up. Counting only energies below 5 eV, it stays there longest from 0.33 eV, and that stretch ends at 0.58 eV.", "Between 0.5 and 5 eV, a small sphere of it in water absorbs with its most prominent peak at 2.76 eV, where its cross-section for each volume is 13 μm² per μm³ and ε is 5.7 + 18i. By 5 eV that cross-section has risen further, to 63. The sphere's plasmon needs ε₁ near −3.5 and a small ε₂.", "The remaining notes are on the crystal's structure and ground state.", "The crystal lies 29 meV per atom above another structure of this formula, one from our own calculations in space group Fm-3m."]}, "run_times": {"this_property": ["r²SCAN single point with independent-particle optics (4 atoms, 16×16×16 k-mesh, 32 empty bands, spin-polarised): 8.1 min on 4 vCPUs (AMD EPYC)."]}}